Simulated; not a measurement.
{"material": "amorphous SiO₂/largely crystalline HfO₂ with an oxide layer of 75% Zr and 25% Pm", "family": "dipole layers between amorphous silica and largely crystalline hafnia", "design": {"dopant": "Zr", "codopant": "Pm", "share": 25}, "added_cations_1e14_per_cm2": {"Pm": 1.81, "Zr": 5.44}, "method": "Learned potentials made this structure. NEP89 quenched the two films, and PET-MAD relaxed them, and then, with every mass set to 25 u, melted the middle of the stack at 5000 K, held it at 3200 K for 4.5 ps, cooled it to 1400 K in 9 ps and then to 100 K, and relaxed it. r²SCAN in our DFT code at 500 eV (PAW, Γ point, dipole correction) then relaxed it for up to 12 steps, towards 0.12 eV/Å. Atoms tagged 0 stayed where the potentials put them, and those tagged 2 moved as one body. The undoped stacks' and crystalline oxides' values were calculated beforehand in our DFT code, with the same PAW files. A threshold shift is the vacuum step of a blank, which is the same stack with a layer of HfO₂, less this stack's. The learned potential is poor for open 4f shells, so it melted La in place of Pm, and only the DFT relaxation tells the two apart. There Pm is trivalent, with its 4f electrons held in the core, so their levels are left out of the gap.", "check_against_measurements": "This method missed its check: for six elements, differences between mean shifts were 0.32 V off, where 0.25 was allowed and predicting no change gives 0.44. That supports a large change's direction, and not its size. The other quantities are unchecked. No measured shift was compared for Pm. No measured shift was compared for Zr.", "limits": "There is no silicon channel, gate metal or fixed charge, and the layer was put at the interface by hand. The potentials have no explicit long-range electrostatics. PET-MAD's energies favour large dipoles more than r²SCAN's do, so it probably exaggerates differences between layers. The slab's free faces can set its gap. The melt's height is fixed by an assumed volume for each oxide, which the added thickness mostly repeats.", "note": "This is one small glass. Its step scatters from glass to glass by 0.6 to 1.2 V, depending on the layer, so only the mean of many is a prediction. A state's shares are as our DFT code divides it among the atoms, and another division would give other shares.", "caution": "Some of these results are doubtful; see the notes after them.", "zero_of_the_shifts": "The blank only adds HfO₂ to HfO₂, which should shift nothing, yet its vacuum step lies 0.26 ± 0.05 V from that of the stack with no layer, for an unknown cause. So the zero of these shifts is unsure by about that much, and those from the blank were mostly more negative than the measured ones. This layer's mean shift is negative from the blank and positive from the stack with no layer, so the calculation doesn't show which way it moves a threshold.", "threshold_shift_of_all_cells_V": {"mean": -0.224, "standard_error": 0.069, "cells": 126, "mean_from_the_stack_with_no_layer": 0.037}, "r2SCAN": {"vacuum_step_hafnia_less_silica_eV": -1.375, "slab_gap_eV": 3.762, "highest_filled_state_shares": {"O": 0.94, "Si": 0.0, "Hf": 0.05, "Zr": 0.0, "Pm": 0.0}, "lowest_empty_state_shares": {"O": 0.31, "Si": 0.02, "Hf": 0.02, "Zr": 0.64, "Pm": 0.01}, "threshold_shift_V": 0.099, "largest_force_left_eV_per_angstrom": 0.689, "dopants": {"Pm": {"effective_coordination_number": 5.82, "oxygen_bond_angstrom": 2.397, "share_of_its_oxygens_on_Si": 0.38, "share_of_its_oxygens_on_Hf": 0.54}, "Zr": {"effective_coordination_number": 5.21, "oxygen_bond_angstrom": 2.074, "share_of_its_oxygens_on_Si": 0.59, "share_of_its_oxygens_on_Hf": 0.45}}, "Si_O_Si_bridges": 38, "oxygens_on_one_Si": 20, "O_O_bonds": 0}, "structure_from_the_learned_potentials": {"cell_angstrom": [10.5, 10.5, 29.0], "elements": "O O O O O O Si O Si Si Si O O O O O Si Si Si O O O O O O Si Si Si O O O Si O O O O Si O O O O Si O O O O Si Si O O Si Si O O Si O O O O O Si Si Si Si O O O Si O O O Si O O Hf O O Hf Hf Hf O O O Hf O O O O Hf O O O Hf O O Hf O O O O Hf O Hf O O Hf O O O O O O Hf Hf Hf O Hf Hf O O O Hf Hf O Hf O O O Hf O Hf O O O O O O O O Hf Hf O O Hf Zr O O O O O Zr O Pm O Zr O Zr O O O Zr O Pm Zr O O O", "tags": "01000110010010111010110110011101111010000110111101110000110000011010101022221112112112212212212122211122122221112211111112221112121121212122221111111111111111111111111", "positions_angstrom": [[2.609, 7.785, 8.255], [7.634, 4.411, 11.299], [5.663, 5.964, 8.472], [4.306, 8.141, 6.306], [8.296, 1.01, 6.143], [7.98, 8.718, 11.847], [8.894, 0.211, 15.273], [8.242, 5.737, 7.467], [5.286, 4.387, 8.406], [9.19, 4.862, 11.49], [10.488, 8.053, 6.42], [6.395, 3.799, 7.396], [1.123, 1.718, 12.552], [2.153, 3.563, 5.686], [5.412, 3.839, 9.978], [9.632, 9.3, 10.021], [0.842, 1.837, 10.994], [8.825, 5.439, 5.98], [1.289, 7.334, 9.065], [3.838, 4.085, 7.744], [5.224, 0.744, 10.476], [1.426, 7.994, 10.532], [0.274, 1.742, 5.976], [6.078, 2.419, 12.294], [6.066, 10.492, 13.126], [6.728, 1.001, 6.473], [0.624, 3.317, 6.221], [5.306, 8.207, 16.535], [7.854, 7.18, 9.651], [9.73, 1.538, 10.624], [6.477, 1.127, 8.101], [5.913, 0.09, 9.19], [9.868, 3.888, 12.571], [7.154, 9.739, 9.673], [5.483, 4.921, 12.581], [6.797, 8.0, 7.491], [0.677, 4.292, 9.295], [1.538, 8.068, 5.903], [9.853, 0.628, 8.171], [2.889, 5.972, 6.231], [6.051, 10.086, 6.05], [2.476, 5.708, 14.272], [9.759, 4.645, 9.985], [4.785, 4.361, 5.327], [1.805, 9.336, 13.804], [1.398, 3.188, 10.261], [5.454, 8.963, 13.51], [10.193, 0.264, 9.683], [9.567, 6.902, 5.682], [1.425, 5.723, 9.216], [5.201, 1.006, 12.05], [8.168, 8.662, 10.268], [9.976, 4.324, 5.651], [4.895, 9.647, 8.371], [7.15, 6.618, 8.284], [6.222, 2.207, 5.49], [1.753, 6.718, 15.269], [1.281, 0.464, 10.128], [7.487, 4.775, 5.217], [0.604, 3.731, 7.775], [3.409, 4.463, 6.21], [5.507, 8.925, 7.053], [6.265, 3.812, 5.776], [6.116, 3.951, 11.463], [2.596, 6.417, 12.819], [0.049, 7.833, 8.072], [1.584, 1.85, 18.027], [2.859, 7.511, 6.671], [9.395, 6.391, 12.038], [9.984, 9.557, 6.072], [8.904, 1.47, 14.212], [9.77, 0.587, 6.564], [8.562, 3.521, 21.768], [1.569, 8.772, 21.775], [6.812, 10.186, 22.254], [3.312, 1.126, 23.783], [10.109, 7.393, 19.635], [3.167, 0.604, 18.288], [1.571, 3.212, 19.68], [5.064, 2.273, 23.356], [3.729, 1.006, 12.602], [1.378, 9.75, 18.181], [3.317, 8.817, 23.734], [8.577, 4.983, 16.091], [3.975, 5.378, 14.952], [1.565, 6.05, 21.966], [6.815, 6.377, 23.778], [9.89, 3.743, 15.625], [6.814, 4.936, 22.252], [1.564, 3.522, 21.771], [8.034, 5.911, 14.345], [5.067, 3.519, 21.77], [3.313, 10.185, 22.257], [6.741, 2.067, 19.728], [8.564, 8.77, 21.772], [3.271, 5.917, 18.524], [10.315, 6.376, 23.78], [5.062, 0.799, 21.968], [6.814, 1.127, 23.778], [8.699, 4.646, 18.105], [0.222, 2.859, 14.004], [1.584, 7.108, 18.15], [8.563, 2.274, 23.354], [3.315, 3.568, 23.728], [6.794, 7.388, 19.559], [1.566, 7.521, 23.358], [1.564, 0.8, 21.967], [10.313, 1.128, 23.781], [3.316, 6.375, 23.779], [4.991, 1.55, 17.954], [1.814, 4.241, 14.269], [5.745, 9.346, 17.663], [10.314, 10.187, 22.256], [3.314, 4.936, 22.252], [8.412, 8.514, 19.739], [6.683, 9.943, 20.059], [5.072, 3.274, 19.601], [10.449, 5.815, 18.415], [6.753, 4.511, 20.143], [4.907, 8.989, 15.071], [6.392, 7.642, 13.478], [5.065, 7.522, 23.354], [1.564, 2.273, 23.356], [10.313, 8.818, 23.732], [5.131, 8.439, 19.6], [3.38, 9.854, 19.906], [10.289, 2.184, 19.846], [8.564, 0.797, 21.966], [1.528, 8.487, 19.708], [5.062, 8.77, 21.769], [6.879, 0.624, 18.251], [3.4, 7.33, 19.983], [5.065, 6.048, 21.964], [1.652, 4.582, 18.072], [6.811, 8.819, 23.728], [3.321, 2.141, 19.827], [6.814, 3.57, 23.73], [8.518, 1.858, 18.065], [10.311, 3.569, 23.727], [10.314, 4.937, 22.253], [8.565, 7.522, 23.357], [8.565, 6.049, 21.966], [10.337, 9.91, 20.161], [8.417, 3.317, 19.638], [10.228, 0.69, 18.424], [6.231, 6.974, 16.059], [8.558, 9.768, 18.222], [4.303, 8.762, 12.408], [4.72, 1.852, 14.954], [6.762, 3.881, 15.28], [2.915, 0.492, 14.428], [10.128, 0.256, 16.31], [3.218, 3.332, 16.159], [9.039, 9.179, 14.627], [2.396, 8.248, 12.224], [4.219, 7.524, 17.562], [6.624, 1.986, 14.604], [7.355, 0.55, 15.922], [10.385, 4.68, 20.126], [1.729, 1.857, 15.083], [8.503, 7.625, 13.348], [4.531, 4.4, 17.93], [0.885, 8.547, 16.119], [5.936, 5.705, 14.393], [9.712, 6.564, 16.663], [3.284, 4.678, 20.16], [3.091, 10.441, 16.366]]}, "structure_after_r2SCAN": {"cell_angstrom": [10.5, 10.5, 29.0], "elements": "O O O O O O Si O Si Si Si O O O O O Si Si Si O O O O O O Si Si Si O O O Si O O O O Si O O O O Si O O O O Si Si O O Si Si O O Si O O O O O Si Si Si Si O O O Si O O O Si O O Hf O O Hf Hf Hf O O O Hf O O O O Hf O O O Hf O O Hf O O O O Hf O Hf O O Hf O O O O O O Hf Hf Hf O Hf Hf O O O Hf Hf O Hf O O O Hf O Hf O O O O O O O O Hf Hf O O Hf Zr O O O O O Zr O Pm O Zr O Zr O O O Zr O Pm Zr O O O", "tags": "01000110010010111010110110011101111010000110111101110000110000011010101022221112112112212212212122211122122221112211111112221112121121212122221111111111111111111111111", "positions_angstrom": [[2.609, 7.785, 8.255], [7.447, 4.418, 11.309], [5.663, 5.964, 8.472], [4.306, 8.141, 6.306], [8.296, 1.01, 6.143], [7.93, 8.698, 11.879], [8.321, 0.195, 15.098], [8.242, 5.737, 7.467], [5.286, 4.387, 8.406], [9.024, 4.85, 11.48], [10.488, 8.053, 6.42], [6.395, 3.799, 7.396], [0.808, 1.746, 12.677], [2.153, 3.563, 5.686], [5.347, 3.732, 9.896], [9.531, 9.319, 10.007], [0.63, 1.878, 11.076], [8.825, 5.439, 5.98], [1.276, 7.322, 9.053], [3.838, 4.085, 7.744], [5.039, 0.812, 10.362], [1.272, 7.99, 10.51], [0.274, 1.742, 5.976], [5.829, 2.4, 12.236], [5.573, 10.441, 12.97], [6.728, 1.001, 6.473], [0.624, 3.317, 6.221], [4.944, 8.053, 16.424], [7.805, 7.192, 9.67], [9.552, 1.55, 10.619], [6.477, 1.127, 8.101], [5.86, 0.123, 9.185], [9.677, 3.8, 12.492], [7.042, 9.771, 9.792], [5.082, 4.854, 12.336], [6.797, 8.0, 7.491], [0.575, 4.309, 9.306], [1.538, 8.068, 5.903], [9.853, 0.628, 8.171], [2.889, 5.972, 6.231], [6.051, 10.086, 6.05], [1.924, 5.748, 14.022], [9.633, 4.702, 9.97], [4.785, 4.361, 5.327], [1.05, 9.623, 13.592], [1.212, 3.216, 10.343], [4.94, 8.972, 13.445], [10.098, 0.287, 9.705], [9.567, 6.902, 5.682], [1.371, 5.711, 9.207], [4.849, 1.044, 11.914], [8.085, 8.679, 10.294], [9.976, 4.324, 5.651], [4.895, 9.647, 8.371], [7.15, 6.618, 8.284], [6.222, 2.207, 5.49], [1.186, 7.118, 14.444], [1.142, 0.516, 10.248], [7.487, 4.775, 5.217], [0.604, 3.731, 7.775], [3.409, 4.463, 6.21], [5.507, 8.925, 7.053], [6.265, 3.812, 5.776], [5.948, 3.891, 11.385], [2.27, 6.104, 12.494], [0.049, 7.833, 8.072], [0.856, 1.826, 17.83], [2.859, 7.511, 6.671], [9.204, 6.335, 12.148], [9.984, 9.557, 6.072], [8.314, 1.394, 13.98], [9.77, 0.587, 6.564], [7.879, 3.505, 21.49], [0.886, 8.756, 21.497], [6.129, 10.169, 21.975], [2.629, 1.11, 23.504], [9.48, 7.412, 19.25], [2.462, 0.614, 17.936], [0.892, 3.222, 19.394], [4.381, 2.257, 23.078], [3.343, 1.192, 12.312], [0.704, 9.777, 17.925], [2.634, 8.801, 23.455], [7.701, 5.107, 15.944], [3.392, 5.55, 14.817], [0.882, 6.034, 21.687], [6.132, 6.36, 23.499], [8.842, 3.671, 15.372], [6.131, 4.919, 21.974], [0.882, 3.506, 21.492], [7.354, 5.764, 14.01], [4.384, 3.503, 21.491], [2.63, 10.169, 21.978], [6.052, 2.056, 19.463], [7.881, 8.754, 21.493], [2.619, 5.899, 18.27], [9.632, 6.36, 23.501], [4.38, 0.782, 21.689], [6.131, 1.111, 23.5], [8.021, 4.734, 17.897], [-0.269, 2.916, 14.136], [1.0, 7.152, 17.744], [7.88, 2.257, 23.075], [2.632, 3.552, 23.449], [6.167, 7.379, 19.342], [0.883, 7.505, 23.079], [0.881, 0.784, 21.689], [9.63, 1.112, 23.502], [2.633, 6.358, 23.5], [4.312, 1.556, 17.579], [1.151, 4.427, 14.447], [5.221, 9.281, 17.485], [9.631, 10.171, 21.978], [2.631, 4.919, 21.973], [7.771, 8.524, 19.463], [6.038, 9.938, 19.81], [4.396, 3.247, 19.358], [9.837, 5.831, 18.045], [6.07, 4.504, 19.877], [4.552, 8.842, 15.026], [5.918, 7.691, 13.199], [4.382, 7.506, 23.075], [0.881, 2.257, 23.077], [9.63, 8.802, 23.453], [4.49, 8.407, 19.368], [2.742, 9.847, 19.542], [9.593, 2.202, 19.634], [7.881, 0.781, 21.687], [0.878, 8.474, 19.4], [4.379, 8.754, 21.49], [6.221, 0.624, 17.992], [2.696, 7.324, 19.721], [4.382, 6.031, 21.685], [1.01, 4.597, 17.797], [6.129, 8.802, 23.45], [2.657, 2.127, 19.514], [6.131, 3.553, 23.451], [7.847, 1.901, 17.825], [9.628, 3.553, 23.448], [9.631, 4.921, 21.974], [7.882, 7.506, 23.078], [7.882, 6.033, 21.687], [9.661, 9.896, 19.898], [7.745, 3.345, 19.374], [9.554, 0.723, 18.214], [5.927, 6.849, 15.936], [7.914, 9.801, 17.957], [3.558, 8.812, 12.634], [4.284, 1.77, 14.663], [5.886, 3.964, 15.143], [2.261, 0.69, 14.011], [9.601, 0.395, 16.067], [3.16, 3.401, 15.818], [8.522, 9.124, 14.63], [1.723, 8.051, 12.411], [3.808, 7.368, 17.387], [6.209, 2.078, 14.462], [6.798, 0.551, 15.751], [9.744, 4.714, 19.814], [1.385, 2.081, 15.1], [8.117, 7.527, 13.376], [3.925, 4.401, 17.705], [0.473, 8.855, 15.789], [5.314, 5.813, 14.029], [9.091, 6.499, 16.256], [2.609, 4.662, 19.89], [2.363, 10.339, 15.996]]}, "notes_on_the_results": {"known_limit": "Where our DFT code holds a lanthanide's 4f shell in the core, it uses pslibrary's PAW files with an added f projector. That projector was set by agreement with VASP, so a repeat in VASP isn't wholly independent. "}, "run_times": ["melt and quench of 2 cells with the learned potential PET-MAD, 64 runs (167 atoms): 2,367 to 5,759 s each on 4 vCPUs (AMD EPYC, Intel Xeon).", "r²SCAN relaxation in our DFT code, 127 runs (167 atoms): 127 to 958 s each on 16 vCPUs (AMD EPYC, Intel Xeon).", "HSE06 single point in our DFT code, 4 runs (167 atoms): 510 to 1,216 s each on 16 vCPUs (AMD EPYC, Intel Xeon)."]}